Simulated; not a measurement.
{"formula": "AgGa2AsSe2", "space_group": "I-4m2", "property": "refractive index and optical absorption", "method": {"name": "r²SCAN+rVV10 by independent particles, moved to HSE06's gap, without excitons, local fields, phonons or spin–orbit coupling", "program": "dft", "known_error": "In our tests on 54 crystals with direct gaps over 1.2 eV, it missed the refractive index measured below the gap by 3% on average, while Abbe numbers were about a quarter too high, and absorption near the edge was often only half the measured."}, "notes": ["The onsets share the error of HSE06's gap. In our tests on 80 compounds of Cu or Ag, HSE06 missed the measured gap by 0.35 eV on average, and was usually too narrow.", "The remaining notes are on the crystal's structure and ground state.", "r²SCAN+rVV10 puts Cu's and Ag's filled d levels too high, so such a compound's gap is typically 0.6 to 1.1 eV too narrow, and can close."], "caution": "Some of these results are doubtful; see the notes after them.", "structure": {"cell": {"a": 3.965, "c": 18.226}, "sites": [["Ag", "2a", 0, 0, 0], ["Ga", "4e", 0, 0, 0.3273], ["As", "2c", 0, 0.5, 0.25], ["Se", "4f", 0, 0.5, 0.5946]], "relaxed_in": "r²SCAN+rVV10", "starting_structure": "a calculated one, made by putting other elements into a structure from the Materials Project or the Crystallography Open Database and relaxing it with the learned potential PET-OMat"}, "values": {"refractive_index_at_long_wavelengths": 2.91, "electronic_permittivity": 8.48, "refractive_index_at_589_nm": 3.15, "refractive_index_at_589_nm_by_polarisation": {"across c": 3.07, "along c": 3.29}, "birefringence_at_long_wavelengths": 0.017, "birefringence_at_589_nm": 0.217, "abbe_number": null, "onset_of_direct_absorption_at_1_per_μm_eV": 0.94, "onset_above_band_gap_eV": 0.03, "onset_of_direct_absorption_at_10_per_μm_eV": 2.19, "direct_absorption_at_589_nm_per_μm": 7.4, "efficiency_of_an_ideal_solar_cell_0.5_μm_thick_by_direct_absorption_percent": 28.4}, "ground_state": {"method": "r²SCAN+rVV10", "program": "dft", "energy_above_hull_meV_per_atom": 24, "magnetic_order": "none"}, "notes_on_the_results": {"notes": ["Every transition is moved up by 0.55 eV, which makes the least direct gap 0.92 eV, as in HSE06. That is also its band gap.", "The transition across r²SCAN+rVV10's least direct gap, at Γ, is allowed: its Kane energy 2|p|²/m is 4.1 eV, as a mean over polarisations (6.2 across c and 0.00 along c). That is summed over the 2 transitions within about 0.03 eV of the lowest.", "Some polarisation reaches 1 per μm at 0.93 eV, and at 1.45 eV all of them do, a spread of 0.52 eV. By axis, it is first reached at 0.93 eV across c and 1.45 eV along c.", "Up to 8 eV, the mean ε₂, smoothed, has peaks of 13 at 4.8 eV, 12 at 5.7 eV and 11 at 6.6 eV.", "Light of 589 nm lies above the direct gap, so the index there is the real part of a complex one, which we haven't tested and which can change fast with the wavelength. The mean index rises by 0.0168 from 656 to 486 nm, for an Abbe number of 128.3, which doesn't count, since the crystal absorbs at or near those wavelengths.", "Sunlight (AM1.5G) offers 52.1 mA/cm² above the band gap of 0.92 eV, of which a film 500 nm thick on a mirror, with no reflection at its front, absorbs 48.9. With only the radiative loss of a perfect absorber with that gap, a film's efficiency would be 28.4%. That is as uncertain as the absorption near the edge.", "The shift exceeds the gap that it corrects, so the strength of the absorption near the edge is uncertain.", "Spin–orbit coupling, which is left out, narrows the band gap by 0.07 eV, and may move the onsets by as much."]}, "run_times": {"this_property": ["HSE06 single point, 2 runs (6 atoms, 147 k-points): 18 to 35 s each on 16 vCPUs (AMD EPYC).", "r²SCAN+rVV10 single point with independent-particle optics, 2 runs (6 atoms, 243 k-points): 27 s (1 k-point for the optics, 9 empty bands) and 2.4 min (28 empty bands) on 4 vCPUs (AMD EPYC).", "Together these used 26 vCPU-minutes."]}}